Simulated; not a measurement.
{"formula": "Sr2ZnPdO5", "space_group": "Cmc2_1", "property": "point defect", "of": {"defect": "Li on Zn's site"}, "method": {"name": "r²SCAN supercell at one k-point, searched from several starting structures in PBEsol, corrected for its size, and set against HSE06's band edges", "program": "VASP 6.6.1, with our DFT code for the band edges and the permittivity, and pydefect 0.10.1 for the correction", "known_error": "Twenty-four acceptors' levels were 0.26 eV from measured ones on average, and mostly too deep; formation energies were 0.5 eV off for Schottky and Frenkel pairs, nearly all in halides, and a like calculation of neutral oxygen vacancies was 0.8 eV off."}, "notes": ["Charges from +1 to −1 were calculated, in a supercell of 90 atoms whose images lie 10.3 Å apart. There, at one mean-value k-point, away from Γ, VASP relaxed ten defect structures with PBEsol, and then, with r²SCAN, the best at each charge that the defect held. A relaxation stops, often at its first step in the second functional, once it is predicted to gain under 4 meV more in the first or 8 meV in the second, and that gain is counted. One that runs out of steps may have up to 50 meV left. The size correction (after Kumagai and Oba) uses a static permittivity of 12.5 to 17.6 by axis.", "The remaining notes are on the crystal's structure and ground state.", "The gap of an oxide of Zn, Cd, In or tetravalent Sn in r²SCAN is often half the real one."], "caution": "Some of these results are doubtful; see the notes after them.", "values": {"host_band_gap_eV": 1.92, "stable_charges": [1, -1], "further_charges_may_be_stable": true, "transition_levels": [{"charges": "+1/-1", "above_valence_band_eV": 0.66, "below_conduction_band_eV": 1.26}], "formation_energy_with_fermi_level_at_valence_band_top_eV": {"+1": 0.75, "-1": 2.07}, "formation_energy_with_fermi_level_in_mid_gap_eV": 1.11, "growth_for_these_energies": {"chemical_potentials_from_elements_at_0_K_eV": {"Li": -3.26, "Zn": -2.88}, "in_equilibrium_with": ["the phases into which the crystal would decompose, in its place", "solid ZnO from the Materials Project", "solid Sr₂Pd₃O₈ from Alexandria", "solid Sr₃ZnPdO₆ (structure by analogy)", "solid Li₂PdO₃ from the Materials Project", "solid SrPd₃O₄ from the Materials Project"]}}, "structure": {"cell": {"a": 3.28, "b": 14.184, "c": 10.296}, "sites": [["Sr", "4a", 0, 0.0998, 0], ["Sr", "4a", 0, 0.1297, 0.3717], ["Zn", "4a", 0, 0.4496, 0.2193], ["Pd", "4a", 0, 0.2174, 0.6521], ["O", "4a", 0, 0.0723, 0.6232], ["O", "4a", 0, 0.2745, 0.0289], ["O", "4a", 0, 0.2989, 0.2735], ["O", "4a", 0, 0.358, 0.678], ["O", "4a", 0, 0.4989, 0.3881]], "relaxed_in": "r²SCAN", "starting_structure": "a calculated one from the Alexandria database"}, "ground_state": {"method": "r²SCAN", "program": "our DFT code", "energy_above_hull_meV_per_atom": 63, "magnetic_order": "none"}, "notes_on_the_results": {"notes": ["Aligned by the mean electrostatic potential, HSE06's valence-band top lies 0.91 eV below r²SCAN's, and its conduction-band bottom 0.35 eV above r²SCAN's, whose gap is 0.65 eV with the supercell's settings. Unless it is said below, a deep level stays put while those edges move, so its depth changes by that edge's shift.", "The level (+1/−1) takes more than one electron at once, but there the charge 0 lies 0.09 eV higher with its hole self-trapped (and its self-interaction taken out), so near that a negative U isn't shown.", "At a charge of −1, it has 4 O at 1.89 to 2.08 Å, where Zn had 4 O at 1.87 to 2.21 Å. At a charge of +1, it has 4 O at 1.82 to 2.36 Å, where Zn had 4 O at 1.87 to 2.21 Å, and lies 0.5 Å off the site, and one O atom has moved 1.7 Å off its site, and two O have formed a bond of 1.40 Å.", "By these energies the crystal can't form from O₂ at 1000 K and 1 bar (−1.10 eV for O), so, of the growths that its competing phases allow, the one that needs the least of that gas is taken, whether or not it is the best. These energies put the crystal 63 meV per atom above its competing phases of other formulas, so it is taken as level with them, which narrows the chemical potentials' range or fixes them.", "The following capture's numbers are only for information, and aren't settled, since one of its two states is never stable. At a charge of 0 the defect can capture an electron from the conduction-band bottom, which frees 1.35 eV. The atoms then move, by 1.7 amu^½ Å in mass-weighted distance, and give 0.39 eV to phonons, so the emission peaks at 0.95 eV. Of that relaxation, 0.18 eV is the correction for the cell's size, mostly for the ions' polarisation beyond it. The motion and its forces are only those within the cell. By the forces that set off that motion, the phonons' mean energy is 46 meV, and so the Huang–Rhys factor is 8.6. That makes the band 0.32 eV wide at half its height in the cold, and 0.38 eV at 300 K. The two states' parabolas cross 0.58 eV up, which is the classical barrier to capture without light. Any error in HSE06's gap passes into these energies. This capture is at the level (0/−1), 0.57 eV above the valence-band top and 1.35 eV below the conduction-band bottom. That isn't among the levels above, since the state at a charge of 0 misses being stable by 0.09 eV where it comes nearest. In that state the hole traps itself. 63% of its orbital is on one O. The O's bond to Li, of 1.89 Å, lengthens by 0.09 Å, and its 4 bonds to Sr, of 2.39 to 2.44 Å, lengthen by 0.06 Å.", "With the Fermi level at the valence-band top, the formation energy is 1.50 eV at a charge of 0. By these runs that charge is never stable.", "No growth is in equilibrium with so unstable a crystal. Its own atoms' chemical potentials are on average 0.06 eV higher than those that are used, and one element's may be many times that, which would shift the formation energies, but not the levels.", "The level (+1/−1) lies inside r²SCAN's own valence band, and would leave the gap if it moved with that edge to HSE06's. This Li has no valence electron left to give once the defect's charge is −1, so at +1 the further holes are on the host's atoms. Only the nearest neighbours are listed, so longer bonds may be left out."]}, "run_times": {"this_property": ["Our DFT code, r²SCAN single point (18 atoms, 81 k-points): 49 s on 4 vCPUs (Intel Xeon).", "Our DFT code, HSE06 single point with band energies (18 atoms, 80 k-points, bands at 4 k-points): 2.2 min on 16 vCPUs (AMD EPYC).", "Our DFT code, r²SCAN single point with band energies (18 atoms, 80 k-points, bands at 4 k-points): 23 s on 4 vCPUs (Intel Xeon).", "Our DFT code, r²SCAN DFPT Γ-point phonons, permittivity and Born charges with their ground state (18 atoms, 120 k-points, further k-points of its own for the field's response): 76 s on 16 vCPUs (AMD EPYC).", "pydefect, finite-size charge corrections, 17 runs: 2 to 5 s each on 4 vCPUs, summing to 43 s.", "Its runs, timed or not, include those on the perfect crystal, and any on an element, but not those behind its hull of competing phases."]}}